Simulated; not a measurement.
{"material": "Pt₇Cu on Si(111)", "family": "metallic compounds on silicon and germanium", "design": {"semiconductor": "Si", "face": "(111)", "contact": "Pt7Cu"}, "name": "Pt₇Cu on Si(111)", "semiconductor": "Si", "semiconductor_face": "(111)", "contact": "Pt7Cu", "contact_structure": "relaxed from COD 9017665", "contact_space_group": "Fm-3m", "spin": "none, so any magnetic order is left out", "terminating_element": null, "segregated_element": null, "method": "Periodic cells of alternating semiconductor and contact, each with two interfaces and its own orientation of the contact, which takes the strain. The learned potential PET-MAD chose each cell's endings and arrangement. Our DFT code then relaxed all but the semiconductor's middle in r²SCAN (PAW, 480 eV). A barrier joins r²SCAN's Fermi level to the bulk's HSE06 band edges through the electrostatic potential in that middle, with spin–orbit coupling in the valence edge. It and the interface energy are means of the cell's two interfaces. The interface energy is against the bulk semiconductor and the strained contact, whose strain energy is the learned potential's, at the chemical potentials given, which are in the middle of any range that is left free, and against the pure element for any added atoms. That with no reservoir has each cell at the potentials that favour it least, of those that the two crystals allow. A relaxation has settled once its forces are under 0.12 eV/Å and the next step promises under 0.03 eV, or once they are under 0.35 eV/Å and two steps have gained under 0.03 eV.", "check_against_measurements": {"summary": "This method failed its comparison with measurements on such contacts. Against published barriers of 12 compound contacts on Si and Ge, half of them sputtered nitrides and most with one reading, it was 0.30 eV off (root mean square). The difference between two contacts was 0.36 eV off, which is worse than the 0.26 eV of predicting none, and had the right sign in only 7 of 18 pairs that differ by 0.2 eV or more. Three of the nitrides, including the worst miss, had an amorphous layer at the interface, which the calculation lacks, but it fails without them too. SiGe and interface energies are unchecked. So these values are this method's, and aren't known to be a real contact's.", "properties": {}}, "notes": ["every interface is clean and at 0 K; the search lets the outer 3 to 4 Å of each crystal mix, which for a reactive metal can take up most or all of the contact, as that may be only 11 Å thick", "the search is short and can miss the lowest arrangement, and the barriers have no image lowering or band bending", "the k-mesh is shifted to leave out the zone's centre, so states at a band's very edge aren't sampled; a negative barrier means that the Fermi level lies in the band, and its size is rough", "VASP supplied the band edges' small steps from the k-mesh to the true extrema, and the spin–orbit shift"], "caution": "Some of these results are doubtful; see the notes after them.", "electron_barrier_eV": 0.65, "hole_barrier_eV": 0.47, "hse06_band_gap_eV": 1.12, "interface_energy_J_per_m2": -3.8, "interface_energy_with_no_reservoir_J_per_m2": -3.79, "values_are": "means over the cells", "cells_without_a_result": 0, "barrier_standard_error_eV": 0.14, "barrier_standard_error_is": "from the 0.14 eV by which such a contact's cells usually scatter", "chemical_potentials_against_the_elements_eV": {"Si": 0.0, "Pt": -0.05, "Cu": -0.36}, "cells": [{"contact_face": "(111)", "contact_strains_percent": [6.4, 6.4], "area_angstrom2": 89.7, "formula": "Cu12Pt86Si128", "electron_barrier_eV": 0.65, "hole_barrier_eV": 0.47, "interface_energy_J_per_m2": -3.8, "rough_electron_barriers_at_the_semiconductors_upper_and_lower_faces_from_the_field_in_its_middle_eV": [0.52, 0.78], "depth_of_the_deepest_atom_whose_bonding_differs_from_the_bulks_angstrom": 3.9, "k_mesh": [4, 4, 1], "largest_force_eV_per_angstrom": 0.112, "relaxation_settled": true, "thickest_mixed_layer_angstrom": 7.8, "contact_atoms": 98, "contact_atoms_over_3.6_angstrom_from_the_semiconductors": 19, "structure_from_the_learned_potential": {"lattice_angstrom": [[-1.923, 9.993, 0.0], [-7.693, -6.662, 0.0], [1.782, 1.367, 43.799]], "species": ["Si", "Si", "Si", "Si", "Cu", "Cu", "Cu", "Pt", "Pt", "Pt", "Pt", "Pt", "Pt", "Si", "Si", "Pt", "Pt", "Si", "Si", "Pt", "Si", "Pt", "Si", "Pt", "Pt", "Pt", "Pt", "Pt", "Si", "Si", "Si", "Pt", "Pt", "Si", "Pt", "Pt", "Si", "Si", "Si", "Si", "Pt", "Pt", "Si", "Si", "Pt", "Si", "Si", "Si", "Si", "Si", "Si", "Si", "Si", "Si", "Si", "Si", "Si", "Si", "Si", "Si", "Si", "Si", "Si", "Si", "Si", "Si", "Si", "Si", "Si", "Si", "Si", "Si", "Si", "Si", "Si", "Si", "Si", "Si", "Si", "Si", "Si", "Si", "Si", "Si", "Si", "Si", "Si", "Si", "Si", "Si", "Si", "Si", "Si", "Si", "Si", "Si", "Si", "Si", "Si", "Si", "Si", "Si", "Si", "Si", "Si", "Si", "Si", "Si", "Si", "Si", "Si", "Si", "Si", "Si", "Si", "Si", "Si", "Si", "Si", "Si", "Si", "Si", "Si", "Si", "Si", "Si", "Si", "Si", "Si", "Si", "Si", "Pt", "Pt", "Si", "Pt", "Si", "Si", "Si", "Pt", "Si", "Si", "Si", "Pt", "Si", "Pt", "Si", "Pt", "Pt", "Si", "Pt", "Pt", "Pt", "Pt", "Si", "Cu", "Pt", "Si", "Si", "Cu", "Si", "Si", "Pt", "Pt", "Cu", "Pt", "Pt", "Pt", "Pt", "Pt", "Pt", "Pt", "Si", "Si", "Si", "Si", "Si", "Si", "Si", "Pt", "Pt", "Pt", "Pt", "Pt", "Pt", "Pt", "Pt", "Pt", "Cu", "Cu", "Cu", "Pt", "Pt", "Pt", "Pt", "Pt", "Pt", "Pt", "Pt", "Pt", "Pt", "Pt", "Pt", "Pt", "Pt", "Pt", "Pt", "Pt", "Pt", "Pt", "Pt", "Pt", "Cu", "Cu", "Cu", "Pt", "Pt", "Pt", "Pt", "Pt", "Pt", "Pt", "Pt", "Pt", "Pt", "Pt", "Pt"], "cartesian_positions_angstrom": [[-2.416, 8.986, -17.377], [-7.845, -3.762, -17.128], [-6.763, 5.373, -17.145], [-4.142, 2.797, -17.194], [-3.229, -1.515, -16.845], [-4.38, 5.163, -16.569], [-8.232, 1.607, -15.72], [-6.186, -2.229, -16.569], [-5.032, 0.585, -16.538], [-6.873, -5.772, -16.258], [-1.967, 5.932, -16.202], [-2.13, 1.818, -16.196], [-6.125, 3.26, -15.778], [-7.356, -0.238, -16.869], [-2.734, 3.894, -15.194], [-4.134, -3.367, -15.204], [-1.107, -0.861, -15.057], [-3.292, 0.037, -14.945], [-3.727, 6.84, -14.839], [-6.724, -3.834, -14.226], [-5.56, 1.463, -14.227], [-5.363, -1.072, -14.205], [-6.51, 4.733, -13.795], [-8.407, 3.364, -13.543], [-1.992, 5.551, -13.373], [-4.456, 3.473, -13.461], [-1.768, 2.738, -13.326], [-7.531, 0.638, -13.314], [-2.155, 7.956, -13.072], [-1.268, 0.459, -12.889], [-7.371, -1.916, -12.985], [-3.797, 0.601, -12.552], [-4.909, 6.173, -12.652], [-4.301, -1.89, -12.231], [-7.468, -4.732, -11.614], [-1.871, -1.456, -11.499], [-7.393, 2.511, -11.366], [-3.632, 2.666, -11.336], [-1.598, 5.497, -10.98], [-7.323, 5.529, -10.538], [-5.517, 4.057, -10.707], [-6.191, -2.299, -10.823], [-1.916, 9.768, -10.544], [-1.46, 3.193, -10.515], [-7.375, 0.233, -10.579], [-3.816, 6.133, -10.503], [-4.985, -0.09, -10.497], [-5.758, -3.284, -8.35], [-5.723, 3.411, -8.403], [-3.946, -0.005, -8.312], [-1.929, 9.96, -8.209], [-7.666, 0.04, -8.279], [-1.858, 3.292, -8.188], [-3.858, 6.652, -8.219], [-7.674, 4.454, -7.491], [-1.96, 1.065, -7.488], [-3.819, 4.426, -7.451], [-3.859, -2.217, -7.474], [-7.66, -2.194, -7.457], [-1.919, 7.751, -7.451], [-5.782, 1.192, -7.459], [-7.693, -2.221, -5.104], [-1.923, 7.773, -5.104], [-5.77, 1.11, -5.104], [-7.693, 4.442, -5.104], [-1.923, 1.11, -5.104], [-3.846, 4.442, -5.104], [-3.846, -2.221, -5.104], [-5.77, -1.11, -4.318], [-7.693, 2.221, -4.318], [-3.846, 2.221, -4.318], [-5.77, 5.552, -4.318], [-7.693, -4.442, -4.318], [-1.923, 5.552, -4.318], [-1.923, -1.11, -4.318], [-5.77, -1.11, -1.963], [-7.693, 2.221, -1.963], [-3.846, 2.221, -1.963], [-5.77, 5.552, -1.963], [-7.693, -4.442, -1.963], [-1.923, 5.552, -1.963], [-1.923, -1.11, -1.963], [-3.846, 0.0, -1.178], [-5.77, 3.331, -1.178], [-1.923, 3.331, -1.178], [-3.846, 6.662, -1.178], [-5.77, -3.331, -1.178], [-7.693, 0.0, -1.178], [-1.923, 9.993, -1.178], [-3.846, 0.0, 1.178], [-5.77, 3.331, 1.178], [-1.923, 3.331, 1.178], [-3.846, 6.662, 1.178], [-5.77, -3.331, 1.178], [-7.693, 0.0, 1.178], [-1.923, 9.993, 1.178], [-1.923, 1.11, 1.963], [-3.846, 4.442, 1.963], [-7.693, -2.221, 1.963], [-1.923, 7.773, 1.963], [-3.846, -2.221, 1.963], [-5.77, 1.11, 1.963], [-7.693, 4.442, 1.963], [-1.923, 1.11, 4.318], [-3.846, 4.442, 4.318], [-7.693, -2.221, 4.318], [-1.923, 7.773, 4.318], [-3.846, -2.221, 4.318], [-5.77, 1.11, 4.318], [-7.693, 4.442, 4.318], [-7.693, -4.442, 5.104], [-1.923, 5.552, 5.104], [-5.77, -1.11, 5.104], [-7.693, 2.221, 5.104], [-1.923, -1.11, 5.104], [-3.846, 2.221, 5.104], [-5.77, 5.552, 5.104], [-3.846, 2.248, 7.39], [-5.814, -1.104, 7.457], [-7.715, 2.259, 7.473], [-5.838, 5.556, 7.451], [-7.659, -4.426, 7.486], [-1.996, -1.065, 7.509], [-1.875, 5.526, 7.546], [-3.855, 6.638, 8.134], [-3.948, 0.074, 8.219], [-5.765, 3.331, 8.227], [-7.66, 0.082, 8.329], [-1.937, 3.273, 8.324], [-5.752, -3.291, 8.405], [-0.046, -0.053, 8.407], [-3.052, 8.102, 10.143], [-7.872, -4.819, 10.039], [-4.858, 6.092, 10.242], [-4.376, 0.642, 10.453], [-5.442, 2.89, 10.53], [-6.982, 0.633, 10.558], [-2.611, 2.354, 10.512], [-5.222, -3.293, 10.751], [-3.392, -1.485, 10.846], [-9.258, 3.089, 11.067], [-2.271, 6.262, 11.404], [-3.748, 4.406, 11.419], [-5.744, -1.14, 11.611], [-7.2, 2.464, 12.058], [-6.952, -4.314, 12.196], [-7.901, -0.666, 12.439], [-1.425, 3.256, 12.453], [-3.389, 8.475, 12.66], [-4.27, 2.039, 12.854], [-3.729, -0.773, 13.135], [0.041, 0.161, 13.432], [-3.242, 6.278, 13.663], [-4.672, 4.263, 13.702], [-5.949, -2.363, 13.588], [-6.97, 5.047, 13.569], [-2.172, 1.291, 13.824], [-3.605, -2.982, 14.114], [-5.938, 0.364, 14.044], [-1.133, 4.845, 14.46], [-7.279, 2.773, 14.591], [-8.463, 0.664, 14.79], [-7.733, -3.996, 14.767], [-3.159, 8.339, 15.205], [-5.076, 2.493, 15.464], [-3.112, 4.543, 15.853], [-3.626, -0.99, 15.939], [-6.76, -1.4, 15.878], [-2.459, 1.623, 16.174], [-4.665, -3.511, 16.204], [-8.922, 2.831, 16.418], [-4.186, 6.592, 16.558], [-1.074, 3.456, 16.877], [-5.304, 0.48, 16.697], [-6.64, -4.83, 16.676], [-1.778, -0.406, 17.366], [-5.634, 4.312, 16.797], [-8.48, 0.397, 17.103], [-7.132, 4.77, 18.542], [-3.696, 0.264, 18.535], [-1.496, 5.196, 18.392], [-6.854, -2.948, 18.314], [-5.457, 2.453, 18.333], [-2.89, 7.624, 18.276], [-0.423, 1.156, 18.443], [-6.658, -0.101, 18.489], [-4.259, 5.092, 18.497], [-4.279, -2.346, 18.613], [-2.693, 2.771, 18.676], [-8.155, 2.166, 18.804], [-5.503, -3.515, 20.692], [-3.907, 1.808, 20.761], [-1.706, 7.229, 20.688], [-8.507, 3.772, 20.762], [-4.762, -0.832, 20.74], [-2.813, 4.513, 20.728], [-1.598, -0.509, 20.383], [-7.577, -1.509, 20.677], [-5.66, 4.119, 20.766], [-0.804, 2.51, 20.685], [-6.661, 1.39, 20.768], [-4.532, 6.89, 20.536], [-2.033, 8.977, 22.742], [-6.025, -1.92, 22.842], [-4.138, 3.508, 22.837], [-2.042, 1.088, 22.573], [-7.857, 0.159, 22.886], [-5.736, 5.932, 22.777], [-2.897, -1.453, 22.662], [-1.203, 4.11, 22.789], [-6.985, 3.014, 22.901], [-6.807, -4.603, 22.78], [-5.08, 0.71, 22.969], [-3.057, 6.258, 22.856], [-0.374, 0.772, 24.812], [-6.441, -0.38, 25.254], [-4.293, 5.007, 25.171], [-3.388, 7.915, 25.073], [-7.371, -3.176, 24.916], [-5.366, 2.422, 25.037], [-4.29, -2.383, 24.87], [-2.402, 2.74, 24.749], [-8.282, 1.778, 25.096], [-3.216, 0.179, 24.884], [-1.543, 5.732, 25.012], [-7.086, 4.913, 24.875]]}, "structure_relaxed_in_r2scan": {"lattice_angstrom": [[-1.923, 9.993, 0.0], [-7.693, -6.662, 0.0], [1.938, 1.152, 43.671]], "species": ["Si", "Si", "Si", "Si", "Cu", "Cu", "Cu", "Pt", "Pt", "Pt", "Pt", "Pt", "Pt", "Si", "Si", "Pt", "Pt", "Si", "Si", "Pt", "Si", "Pt", "Si", "Pt", "Pt", "Pt", "Pt", "Pt", "Si", "Si", "Si", "Pt", "Pt", "Si", "Pt", "Pt", "Si", "Si", "Si", "Si", "Pt", "Pt", "Si", "Si", "Pt", "Si", "Si", "Si", "Si", "Si", "Si", "Si", "Si", "Si", "Si", "Si", "Si", "Si", "Si", "Si", "Si", "Si", "Si", "Si", "Si", "Si", "Si", "Si", "Si", "Si", "Si", "Si", "Si", "Si", "Si", "Si", "Si", "Si", "Si", "Si", "Si", "Si", "Si", "Si", "Si", "Si", "Si", "Si", "Si", "Si", "Si", "Si", "Si", "Si", "Si", "Si", "Si", "Si", "Si", "Si", "Si", "Si", "Si", "Si", "Si", "Si", "Si", "Si", "Si", "Si", "Si", "Si", "Si", "Si", "Si", "Si", "Si", "Si", "Si", "Si", "Si", "Si", "Si", "Si", "Si", "Si", "Si", "Si", "Si", "Si", "Si", "Pt", "Pt", "Si", "Pt", "Si", "Si", "Si", "Pt", "Si", "Si", "Si", "Pt", "Si", "Pt", "Si", "Pt", "Pt", "Si", "Pt", "Pt", "Pt", "Pt", "Si", "Cu", "Pt", "Si", "Si", "Cu", "Si", "Si", "Pt", "Pt", "Cu", "Pt", "Pt", "Pt", "Pt", "Pt", "Pt", "Pt", "Si", "Si", "Si", "Si", "Si", "Si", "Si", "Pt", "Pt", "Pt", "Pt", "Pt", "Pt", "Pt", "Pt", "Pt", "Cu", "Cu", "Cu", "Pt", "Pt", "Pt", "Pt", "Pt", "Pt", "Pt", "Pt", "Pt", "Pt", "Pt", "Pt", "Pt", "Pt", "Pt", "Pt", "Pt", "Pt", "Pt", "Pt", "Pt", "Cu", "Cu", "Cu", "Pt", "Pt", "Pt", "Pt", "Pt", "Pt", "Pt", "Pt", "Pt", "Pt", "Pt", "Pt"], "cartesian_positions_angstrom": [[-2.064, 9.038, -17.45], [-7.842, -3.876, -17.383], [-6.881, 5.872, -17.124], [-3.922, 2.799, -17.066], [-3.013, -1.516, -16.859], [-4.51, 5.343, -16.618], [-8.053, 1.559, -15.815], [-6.468, -2.172, -16.4], [-4.898, 0.627, -16.504], [-6.751, -5.656, -16.2], [-2.043, 5.89, -16.137], [-1.931, 1.95, -15.9], [-6.02, 3.343, -15.771], [-6.656, -0.362, -17.992], [-2.695, 3.97, -14.996], [-4.174, -3.179, -15.123], [-0.977, -0.831, -15.14], [-3.183, 0.009, -14.954], [-3.718, 6.926, -14.862], [-6.724, -3.856, -14.076], [-5.528, 1.532, -14.287], [-5.37, -0.922, -14.2], [-6.49, 4.826, -13.831], [-8.383, 3.378, -13.527], [-1.869, 5.578, -13.319], [-4.479, 3.508, -13.426], [-1.786, 2.742, -13.121], [-7.486, 0.719, -13.338], [-2.114, 7.972, -13.109], [-1.155, 0.462, -12.849], [-7.272, -1.821, -13.023], [-3.694, 0.606, -12.583], [-4.828, 6.26, -12.696], [-4.243, -1.82, -12.258], [-7.413, -4.751, -11.467], [-1.767, -1.458, -11.46], [-7.323, 2.541, -11.397], [-3.701, 2.642, -11.294], [-1.587, 5.493, -10.918], [-7.29, 5.638, -10.393], [-5.537, 4.109, -10.706], [-6.128, -2.206, -10.885], [-1.85, 9.72, -10.488], [-1.465, 3.194, -10.511], [-7.399, 0.269, -10.56], [-3.833, 6.099, -10.501], [-4.974, -0.003, -10.529], [-5.754, -3.302, -8.251], [-5.751, 3.43, -8.405], [-3.957, -0.005, -8.331], [-1.945, 9.959, -8.164], [-7.688, 0.029, -8.262], [-1.895, 3.285, -8.19], [-3.872, 6.68, -8.22], [-7.684, 4.437, -7.464], [-1.989, 1.058, -7.485], [-3.842, 4.441, -7.464], [-3.862, -2.196, -7.455], [-7.688, -2.206, -7.462], [-1.93, 7.74, -7.447], [-5.794, 1.194, -7.478], [-7.693, -2.221, -5.104], [-1.923, 7.773, -5.104], [-5.77, 1.11, -5.104], [-7.693, 4.442, -5.104], [-1.923, 1.11, -5.104], [-3.846, 4.442, -5.104], [-3.846, -2.221, -5.104], [-5.77, -1.11, -4.318], [-7.693, 2.221, -4.318], [-3.846, 2.221, -4.318], [-5.77, 5.552, -4.318], [-7.693, -4.442, -4.318], [-1.923, 5.552, -4.318], [-1.923, -1.11, -4.318], [-5.77, -1.11, -1.963], [-7.693, 2.221, -1.963], [-3.846, 2.221, -1.963], [-5.77, 5.552, -1.963], [-7.693, -4.442, -1.963], [-1.923, 5.552, -1.963], [-1.923, -1.11, -1.963], [-3.846, 0.0, -1.178], [-5.77, 3.331, -1.178], [-1.923, 3.331, -1.178], [-3.846, 6.662, -1.178], [-5.77, -3.331, -1.178], [-7.693, 0.0, -1.178], [-1.923, 9.993, -1.178], [-3.846, 0.0, 1.178], [-5.77, 3.331, 1.178], [-1.923, 3.331, 1.178], [-3.846, 6.662, 1.178], [-5.77, -3.331, 1.178], [-7.693, 0.0, 1.178], [-1.923, 9.993, 1.178], [-1.923, 1.11, 1.963], [-3.846, 4.442, 1.963], [-7.693, -2.221, 1.963], [-1.923, 7.773, 1.963], [-3.846, -2.221, 1.963], [-5.77, 1.11, 1.963], [-7.693, 4.442, 1.963], [-1.923, 1.11, 4.318], [-3.846, 4.442, 4.318], [-7.693, -2.221, 4.318], [-1.923, 7.773, 4.318], [-3.846, -2.221, 4.318], [-5.77, 1.11, 4.318], [-7.693, 4.442, 4.318], [-7.693, -4.442, 5.104], [-1.923, 5.552, 5.104], [-5.77, -1.11, 5.104], [-7.693, 2.221, 5.104], [-1.923, -1.11, 5.104], [-3.846, 2.221, 5.104], [-5.77, 5.552, 5.104], [-3.846, 2.236, 7.368], [-5.809, -1.132, 7.467], [-7.711, 2.258, 7.471], [-5.83, 5.586, 7.445], [-7.624, -4.389, 7.524], [-1.984, -1.058, 7.468], [-1.876, 5.552, 7.553], [-3.843, 6.673, 8.159], [-3.934, 0.056, 8.167], [-5.75, 3.353, 8.167], [-7.639, 0.078, 8.337], [-1.947, 3.288, 8.282], [-5.716, -3.291, 8.477], [-0.05, -0.086, 8.42], [-2.947, 8.119, 10.254], [-7.925, -4.831, 9.99], [-4.781, 6.21, 10.304], [-4.326, 0.657, 10.395], [-5.355, 2.883, 10.425], [-6.953, 0.596, 10.583], [-2.632, 2.392, 10.473], [-5.133, -3.242, 10.84], [-3.261, -1.398, 10.941], [-9.164, 3.13, 11.044], [-2.226, 6.199, 11.47], [-3.791, 4.423, 11.45], [-5.559, -1.045, 11.693], [-7.09, 2.53, 11.959], [-6.927, -4.348, 12.15], [-7.812, -0.893, 12.353], [-1.412, 3.176, 12.381], [-3.269, 8.447, 12.754], [-4.128, 2.002, 12.82], [-3.605, -0.807, 13.292], [0.156, 0.131, 13.436], [-3.226, 6.265, 13.746], [-4.61, 4.168, 13.728], [-5.915, -2.475, 13.553], [-6.892, 4.964, 13.494], [-2.063, 1.228, 13.824], [-3.581, -3.077, 14.033], [-5.912, 0.408, 13.876], [-1.038, 4.873, 14.466], [-7.14, 2.725, 14.517], [-8.421, 0.621, 14.645], [-7.798, -3.966, 14.754], [-3.132, 8.395, 15.32], [-5.002, 2.384, 15.48], [-2.994, 4.356, 15.758], [-3.612, -1.009, 16.122], [-6.605, -1.329, 15.834], [-2.42, 1.494, 16.154], [-4.582, -3.553, 16.111], [-8.754, 2.776, 16.285], [-4.067, 6.421, 16.346], [-1.006, 3.209, 17.011], [-5.263, 0.463, 16.837], [-6.521, -4.901, 16.481], [-1.946, -0.427, 17.749], [-5.593, 4.232, 16.743], [-8.427, 0.255, 16.961], [-7.072, 4.794, 18.443], [-3.878, 0.208, 18.855], [-1.444, 5.069, 18.35], [-6.685, -2.899, 18.181], [-5.478, 2.446, 18.368], [-2.816, 7.516, 18.034], [-0.296, 1.131, 18.233], [-6.741, -0.064, 18.55], [-4.16, 5.01, 18.377], [-4.091, -2.397, 18.54], [-2.753, 2.583, 18.726], [-8.177, 2.145, 18.698], [-5.405, -3.44, 20.595], [-4.013, 1.844, 20.996], [-1.647, 7.044, 20.516], [-8.441, 3.768, 20.624], [-4.981, -0.704, 21.132], [-2.856, 4.349, 20.668], [-1.409, -0.626, 20.134], [-7.522, -1.662, 20.644], [-5.684, 4.177, 20.663], [-0.699, 2.477, 20.451], [-6.777, 1.482, 20.821], [-4.419, 6.777, 20.419], [-1.902, 8.824, 22.57], [-6.19, -2.2, 22.95], [-4.355, 3.702, 22.86], [-1.814, 1.084, 22.356], [-7.898, -0.046, 22.81], [-5.723, 6.061, 22.666], [-2.729, -1.436, 22.4], [-1.278, 3.844, 22.691], [-7.092, 3.215, 22.902], [-6.9, -4.656, 22.636], [-5.335, 1.008, 23.18], [-3.004, 6.175, 22.691], [0.016, 0.541, 24.656], [-6.52, -0.608, 25.211], [-4.395, 5.217, 25.196], [-3.234, 7.82, 24.863], [-7.765, -3.399, 25.009], [-5.667, 2.82, 25.223], [-4.113, -2.094, 24.652], [-2.747, 2.816, 24.674], [-8.215, 1.498, 25.059], [-2.718, 0.173, 24.688], [-1.636, 5.547, 24.886], [-7.192, 5.343, 24.772]]}}], "notes_on_the_results": {"notes": ["in its cell the two crystals have mixed, so the interface isn't abrupt: the barrier there is that of the mixed layer found, and not of the contact's own crystal and face, and the interface energy includes the heat of that reaction, as far as this thin cell and short search let it go"]}, "run_times": ["structure search with the learned potential PET-MAD, 3 runs (208 to 270 atoms): 1,099 to 1,522 s each on 16 vCPUs (AMD EPYC).", "r²SCAN relaxation in our DFT code (226 atoms): 1,549 s on 16 vCPUs (AMD EPYC).", "r²SCAN single point in our DFT code (226 atoms): 1,019 s on 60 vCPUs (AMD EPYC)."]}